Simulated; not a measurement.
{"material": "amorphous B₀.₆Nb₀.₄O₁.₉ on InGaSb₂", "family": "amorphous insulators on silicon, germanium and other cubic channels", "design": {"channel": "InGaSb2", "host": "B", "guest": "Nb", "share": 0.4, "nitrogen": 0}, "what": "one periodic stack of amorphous B₀.₆Nb₀.₄O₁.₉ and InGaSb₂(001), with two interfaces", "formula": "Ga24In24Nb25B37O130Sb40", "method": "A stack is periodic, with two abrupt interfaces on InGaSb₂(001), and has no native oxide, interlayer, hydrogen or fixed charge. Both of the channel's faces end in Ga and In. The insulator has just enough extra anions to take the electrons of the faces' cut bonds. The channel is an unstrained, ordered cell of eight atoms, and not a random alloy. The insulator was melted and quenched between the faces by the learned potential PET-MAD, with every mass set to 25 u, under restraints that keep the channel whole, its back bonds free of anions, the anions apart and the film unpolarised. Then r²SCAN relaxed it for up to about eight steps at one k-point, with the channel's inner planes held, and lined up the two sides by the potentials at their atoms. The insulator's edges are medians over 6 cells of the glass alone, which PET-MAD quenched and r²SCAN relaxed. They are from PBE0 with 1/ε∞ of exact exchange, in one snapshot of PET-MAD's zero-point and 300 K vibrations. The channel's edges are HSE06's at r²SCAN's lattice, with the valence edge raised as spin–orbit coupling raises r²SCAN's. The code is our DFT code, but for the channel's lattice and spin–orbit shift and the glass's ε∞, which are VASP's.", "check_against_measurements": {"summary": "This method failed its check, against internal photoemission from one group on 12 channels and photoemission from seven groups on silicon. Between channels, a change in the insulator's conduction edge over the channel's valence edge was 0.68 eV off (root mean square), where 0.5 was allowed and predicting no change gives 0.70. A change of insulator was 0.69 eV off for electrons, against 0.64, and 0.87 for holes, against 0.92. Without silica, both were about twice as far off as predicting no change. Against internal photoemission, the conduction edges of insulators other than silica lay 0.5 eV too low on silicon, on average, and 0.5 eV too high on germanium. Barriers for holes were 0.7 eV too high on average, and Al₂O₃'s and HfO₂'s on silicon 0.9 to 2.3 eV too high. Nine of the alloy channels weren't compared, SiGe among them. The channel's gap, which the barrier for electrons subtracts, is unchecked, as are the density, the permittivity and the bonds.", "properties": {}}, "caveats": ["The potential feels no long-range field, and it sets where the ions near the interface end up, and so the interface's dipole. Melting eight pairs again in r²SCAN moved their mean barriers by up to 0.7 eV, and the standard errors leave that out.", "A stack has a gap if r²SCAN gives it over 0.3 eV at its one k-point. The others are averaged in, and the mean is unsound if they are the majority.", "By our own rule, a cell is partly crystallised if its cations' strongest Bragg peak is over half a perfect crystal's. Glassy ones have 0.15 to 0.4 of it, and some lie between.", "The hybrid's gaps of these glasses can miss those of real films by about 2 eV either way. Silica's is 9.9 eV against a measured 8.9 (Afanas'ev and Stesmans, 2000)."], "caution": "Some of these results are doubtful; see the notes after them.", "this_stack": {"electron_barrier_ev": 1.85, "hole_barrier_ev": 4.281, "r2scan_gap_at_one_k_point_ev": 0.861}, "mean_of_all_stacks": {"electron_barrier_ev": 1.807, "hole_barrier_ev": 4.324, "percent_with_a_gap": 90.0}, "partly_crystallised": false, "strongest_bragg_peak_of_the_cations": 0.12, "mean_atom_of_the_channel_faces": {"bonds_to_insulator_anions": 2.312, "bonds_to_insulator_cations": 0.0, "bonds_along_the_face": 0.0, "share_with_under_four_bonds": 0.0}, "largest_force_left_ev_angstrom": 1.404, "quench_ps": 13.8, "structure_from_learned_potential": {"lattice_angstrom": [[12.697, 0.0, 0.0], [0.0, 12.697, 0.0], [0.0, 0.0, 37.436]], "sites_fractional": [["Ga", 0.0376, 0.0276, 0.4303], ["In", 0.2343, 0.2352, 0.4225], ["Ga", 0.9546, 0.4739, 0.4196], ["In", 0.2416, 0.7473, 0.4282], ["Ga", 0.5261, 0.0446, 0.4232], ["In", 0.7548, 0.2564, 0.4125], ["Ga", 0.5256, 0.5561, 0.424], ["In", 0.739, 0.7305, 0.4163], ["Sb", 0.1122, 0.378, 0.3831], ["Sb", 0.3905, 0.1377, 0.3783], ["Sb", 0.1118, 0.871, 0.3823], ["Sb", 0.3856, 0.6405, 0.3807], ["Sb", 0.6051, 0.3851, 0.3816], ["Sb", 0.8966, 0.1156, 0.3799], ["Sb", 0.6147, 0.8859, 0.384], ["Sb", 0.8794, 0.6176, 0.3745], ["Ga", 0.002, 0.2498, 0.3389], ["In", 0.2501, 0.9971, 0.3408], ["Ga", 0.0026, 0.7506, 0.3383], ["In", 0.2545, 0.5031, 0.3406], ["Ga", 0.5068, 0.2578, 0.3371], ["In", 0.7517, 0.0001, 0.3393], ["Ga", 0.5036, 0.7579, 0.3389], ["In", 0.7418, 0.4915, 0.3369], ["Sb", 0.1164, 0.125, 0.2968], ["Sb", 0.3836, 0.375, 0.2968], ["Sb", 0.1164, 0.625, 0.2968], ["Sb", 0.3836, 0.875, 0.2968], ["Sb", 0.6164, 0.125, 0.2968], ["Sb", 0.8836, 0.375, 0.2968], ["Sb", 0.6164, 0.625, 0.2968], ["Sb", 0.8836, 0.875, 0.2968], ["Ga", 0.0, 0.0, 0.2544], ["In", 0.25, 0.25, 0.2544], ["Ga", 0.0, 0.5, 0.2544], ["In", 0.25, 0.75, 0.2544], ["Ga", 0.5, 0.0, 0.2544], ["In", 0.75, 0.25, 0.2544], ["Ga", 0.5, 0.5, 0.2544], ["In", 0.75, 0.75, 0.2544], ["Sb", 0.1164, 0.375, 0.212], ["Sb", 0.3836, 0.125, 0.212], ["Sb", 0.1164, 0.875, 0.212], ["Sb", 0.3836, 0.625, 0.212], ["Sb", 0.6164, 0.375, 0.212], ["Sb", 0.8836, 0.125, 0.212], ["Sb", 0.6164, 0.875, 0.212], ["Sb", 0.8836, 0.625, 0.212], ["Ga", 0.0, 0.25, 0.1696], ["In", 0.25, 0.0, 0.1696], ["Ga", 0.0, 0.75, 0.1696], ["In", 0.25, 0.5, 0.1696], ["Ga", 0.5, 0.25, 0.1696], ["In", 0.75, 0.0, 0.1696], ["Ga", 0.5, 0.75, 0.1696], ["In", 0.75, 0.5, 0.1696], ["Sb", 0.1164, 0.125, 0.1272], ["Sb", 0.3836, 0.375, 0.1272], ["Sb", 0.1164, 0.625, 0.1272], ["Sb", 0.3836, 0.875, 0.1272], ["Sb", 0.6164, 0.125, 0.1272], ["Sb", 0.8836, 0.375, 0.1272], ["Sb", 0.6164, 0.625, 0.1272], ["Sb", 0.8836, 0.875, 0.1272], ["Ga", 0.9966, 0.0024, 0.0853], ["In", 0.25, 0.251, 0.0832], ["Ga", 0.0119, 0.4914, 0.084], ["In", 0.256, 0.7424, 0.0817], ["Ga", 0.498, 0.9982, 0.0854], ["In", 0.7606, 0.2415, 0.0852], ["Ga", 0.4953, 0.5035, 0.086], ["In", 0.7523, 0.7478, 0.0839], ["Sb", 0.1177, 0.3657, 0.0359], ["Sb", 0.3916, 0.128, 0.0416], ["Sb", 0.1258, 0.8903, 0.0433], ["Sb", 0.377, 0.599, 0.0369], ["Sb", 0.6283, 0.3842, 0.0504], ["Sb", 0.8645, 0.0985, 0.0416], ["Sb", 0.6071, 0.8694, 0.0441], ["Sb", 0.884, 0.6094, 0.044], ["Ga", 0.9842, 0.2186, 0.0022], ["In", 0.2315, 0.041, 0.9962], ["Ga", 0.9613, 0.7871, 0.0196], ["In", 0.3003, 0.4189, 0.9841], ["Ga", 0.5365, 0.2498, 0.0072], ["In", 0.6768, 0.0162, 0.9938], ["Ga", 0.5183, 0.7178, 0.0034], ["In", 0.7292, 0.5097, 0.9979], ["O", 0.4567, 0.8295, 0.9034], ["O", 0.1584, 0.5334, 0.4652], ["O", 0.607, 0.6197, 0.8649], ["O", 0.3476, 0.4699, 0.6931], ["O", 0.2161, 0.9779, 0.7085], ["Nb", 0.0974, 0.9084, 0.6222], ["O", 0.2455, 0.296, 0.7958], ["O", 0.641, 0.931, 0.7602], ["O", 0.907, 0.8355, 0.8544], ["O", 0.4611, 0.3311, 0.9734], ["Nb", 0.2392, 0.0935, 0.8945], ["O", 0.1179, 0.9109, 0.7593], ["O", 0.3515, 0.1696, 0.7488], ["B", 0.6354, 0.0228, 0.7416], ["B", 0.6721, 0.0923, 0.6809], ["Nb", 0.1977, 0.2294, 0.7557], ["Nb", 0.5354, 0.3825, 0.93], ["O", 0.9511, 0.655, 0.6822], ["B", 0.0578, 0.1772, 0.853], ["Nb", 0.484, 0.443, 0.7036], ["O", 0.6455, 0.6879, 0.9217], ["O", 0.9284, 0.2703, 0.5265], ["B", 0.8857, 0.5319, 0.817], ["B", 0.1712, 0.5556, 0.9121], ["O", 0.2311, 0.3921, 0.8573], ["Nb", 0.6501, 0.1341, 0.5561], ["Nb", 0.7049, 0.345, 0.604], ["O", 0.9542, 0.6102, 0.8292], ["O", 0.5279, 0.0681, 0.5689], ["B", 0.3151, 0.7616, 0.7337], ["B", 0.109, 0.8935, 0.8836], ["O", 0.3129, 0.6411, 0.463], ["B", 0.1417, 0.809, 0.7655], ["O", 0.9845, 0.1385, 0.4597], ["O", 0.8096, 0.5343, 0.7262], ["O", 0.6566, 0.184, 0.9851], ["B", 0.6885, 0.6918, 0.9573], ["O", 0.3654, 0.1798, 0.5481], ["B", 0.3615, 0.5753, 0.9216], ["O", 0.2155, 0.7523, 0.7479], ["O", 0.5061, 0.3233, 0.6719], ["O", 0.5494, 0.7344, 0.7491], ["O", 0.3856, 0.9529, 0.5618], ["O", 0.0633, 0.6037, 0.6075], ["Nb", 0.3237, 0.2741, 0.5184], ["O", 0.2638, 0.6042, 0.9078], ["B", 0.4815, 0.6553, 0.7412], ["B", 0.459, 0.7465, 0.9262], ["O", 0.2804, 0.8872, 0.4538], ["O", 0.0177, 0.4973, 0.5388], ["O", 0.2674, 0.8286, 0.5389], ["O", 0.6083, 0.7358, 0.8167], ["B", 0.5636, 0.2422, 0.6586], ["B", 0.8117, 0.805, 0.8389], ["O", 0.7718, 0.2147, 0.4697], ["O", 0.1273, 0.7059, 0.5471], ["O", 0.0575, 0.2861, 0.7611], ["B", 0.0734, 0.5981, 0.4643], ["B", 0.9164, 0.9088, 0.8813], ["Nb", 0.4789, 0.2125, 0.7653], ["O", 0.8234, 0.5514, 0.7885], ["O", 0.9763, 0.561, 0.4579], ["Nb", 0.0694, 0.6632, 0.6553], ["O", 0.0144, 0.9342, 0.8936], ["Nb", 0.747, 0.253, 0.947], ["O", 0.7503, 0.6497, 0.6566], ["O", 0.1094, 0.8759, 0.5699], ["B", 0.1202, 0.3779, 0.9318], ["O", 0.664, 0.2782, 0.5586], ["O", 0.8168, 0.422, 0.5833], ["O", 0.4394, 0.6456, 0.9155], ["O", 0.8743, 0.7923, 0.9411], ["O", 0.1596, 0.4794, 0.938], ["B", 0.6274, 0.4795, 0.6455], ["O", 0.2868, 0.1999, 0.4755], ["O", 0.9089, 0.5143, 0.8964], ["B", 0.3074, 0.9306, 0.6982], ["O", 0.0097, 0.0054, 0.6318], ["O", 0.1283, 0.1094, 0.848], ["O", 0.5071, 0.3381, 0.7426], ["B", 0.1625, 0.9904, 0.74], ["O", 0.2553, 0.1338, 0.9476], ["O", 0.0602, 0.4533, 0.7335], ["O", 0.4977, 0.4689, 0.4608], ["O", 0.7051, 0.7958, 0.9697], ["Nb", 0.371, 0.3187, 0.8477], ["O", 0.0188, 0.9286, 0.4674], ["Nb", 0.6676, 0.7911, 0.7746], ["O", 0.3173, 0.4597, 0.4819], ["O", 0.5627, 0.5248, 0.6694], ["B", 0.8773, 0.687, 0.9446], ["O", 0.1142, 0.1628, 0.913], ["B", 0.3309, 0.9992, 0.6365], ["O", 0.0851, 0.7595, 0.7924], ["B", 0.1709, 0.8028, 0.5518], ["O", 0.979, 0.7894, 0.6142], ["O", 0.0807, 0.439, 0.7967], ["Nb", 0.9682, 0.8002, 0.4803], ["Nb", 0.0782, 0.6893, 0.8359], ["O", 0.1987, 0.9485, 0.8881], ["B", 0.2654, 0.5506, 0.4705], ["O", 0.6044, 0.4579, 0.6105], ["O", 0.8008, 0.2363, 0.6228], ["O", 0.9294, 0.4828, 0.6433], ["O", 0.4636, 0.2414, 0.8139], ["O", 0.3089, 0.1927, 0.8652], ["O", 0.606, 0.2652, 0.9172], ["O", 0.641, 0.6238, 0.4365], ["B", 0.4314, 0.0314, 0.5814], ["O", 0.7253, 0.4352, 0.6553], ["O", 0.3801, 0.039, 0.9056], ["O", 0.4501, 0.3602, 0.8855], ["O", 0.7927, 0.6292, 0.9563], ["O", 0.9338, 0.7912, 0.5288], ["B", 0.4247, 0.4347, 0.4829], ["O", 0.7523, 0.7342, 0.8578], ["O", 0.6228, 0.6314, 0.9834], ["O", 0.1734, 0.3048, 0.9511], ["B", 0.8054, 0.8461, 0.9661], ["O", 0.2338, 0.975, 0.6239], ["O", 0.8826, 0.3571, 0.4372], ["B", 0.1537, 0.1881, 0.9481], ["Nb", 0.9901, 0.7191, 0.5715], ["O", 0.85, 0.7839, 0.4548], ["Nb", 0.9497, 0.4829, 0.5944], ["O", 0.1801, 0.0739, 0.4348], ["Nb", 0.2261, 0.4637, 0.8135], ["B", 0.692, 0.1428, 0.4737], ["Nb", 0.2042, 0.4717, 0.7164], ["O", 0.9739, 0.6415, 0.9367], ["B", 0.7989, 0.5943, 0.7561], ["O", 0.2613, 0.0037, 0.5174], ["O", 0.7725, 0.1177, 0.9246], ["O", 0.6709, 0.1008, 0.5071], ["O", 0.3514, 0.8468, 0.7153], ["B", 0.6175, 0.6056, 0.9011], ["O", 0.832, 0.9677, 0.8918], ["O", 0.4465, 0.355, 0.5072], ["O", 0.0848, 0.5818, 0.891], ["Nb", 0.4303, 0.941, 0.9389], ["O", 0.057, 0.338, 0.4814], ["O", 0.2169, 0.3197, 0.7155], ["B", 0.655, 0.6985, 0.8472], ["O", 0.3624, 0.9698, 0.6697], ["O", 0.0259, 0.357, 0.5865], ["O", 0.116, 0.7946, 0.8681], ["O", 0.1323, 0.7965, 0.6584], ["O", 0.2019, 0.3365, 0.5393], ["O", 0.6817, 0.3874, 0.9619], ["O", 0.6858, 0.0272, 0.7094], ["O", 0.5998, 0.5045, 0.9128], ["O", 0.5415, 0.0026, 0.9612], ["O", 0.1615, 0.5751, 0.6803], ["O", 0.6393, 0.1184, 0.4428], ["O", 0.374, 0.4404, 0.8149], ["B", 0.7982, 0.0143, 0.9227], ["O", 0.1485, 0.0889, 0.753], ["O", 0.7369, 0.0777, 0.6519], ["Nb", 0.8257, 0.5543, 0.6757], ["O", 0.0862, 0.7083, 0.4666], ["O", 0.984, 0.2454, 0.8524], ["O", 0.7498, 0.0875, 0.5887], ["O", 0.376, 0.675, 0.7368], ["O", 0.7841, 0.8378, 0.8062], ["O", 0.5919, 0.1639, 0.6822], ["O", 0.875, 0.2673, 0.9711], ["O", 0.4041, 0.051, 0.6156], ["O", 0.5804, 0.1064, 0.7561], ["O", 0.8595, 0.8629, 0.0001], ["O", 0.7617, 0.6949, 0.7528], ["O", 0.5133, 0.5533, 0.7375], ["O", 0.4656, 0.7767, 0.9616], ["O", 0.8794, 0.4366, 0.8336], ["O", 0.8886, 0.6172, 0.574], ["B", 0.0577, 0.3938, 0.7645], ["B", 0.304, 0.93, 0.5404], ["Nb", 0.2902, 0.0213, 0.4685], ["O", 0.2499, 0.5072, 0.76], ["O", 0.3156, 0.9274, 0.9682], ["Nb", 0.0553, 0.3624, 0.5353], ["Nb", 0.9199, 0.3716, 0.8779], ["O", 0.3826, 0.4829, 0.9386], ["O", 0.0394, 0.3602, 0.9097], ["O", 0.0946, 0.1486, 0.9787], ["O", 0.1959, 0.6066, 0.8288], ["B", 0.9851, 0.5762, 0.9087], ["O", 0.4332, 0.0362, 0.4612], ["B", 0.764, 0.1358, 0.6232], ["O", 0.809, 0.3171, 0.9001], ["O", 0.5979, 0.2426, 0.624], ["O", 0.7828, 0.9579, 0.9535], ["Nb", 0.932, 0.261, 0.4764]]}, "structure_after_r2scan": {"lattice_angstrom": [[12.697, 0.0, 0.0], [0.0, 12.697, 0.0], [0.0, 0.0, 37.436]], "sites_fractional": [["Ga", 0.0321, 0.0283, 0.4286], ["In", 0.235, 0.229, 0.4253], ["Ga", 0.9543, 0.4683, 0.4203], ["In", 0.2376, 0.7467, 0.4291], ["Ga", 0.5213, 0.0369, 0.4226], ["In", 0.7506, 0.2522, 0.4131], ["Ga", 0.5206, 0.5503, 0.4261], ["In", 0.7322, 0.722, 0.4211], ["Sb", 0.1134, 0.3732, 0.385], ["Sb", 0.3898, 0.1389, 0.3791], ["Sb", 0.109, 0.8689, 0.3829], ["Sb", 0.3854, 0.6429, 0.3825], ["Sb", 0.6032, 0.3836, 0.383], ["Sb", 0.8935, 0.1176, 0.3796], ["Sb", 0.6152, 0.8794, 0.3855], ["Sb", 0.8772, 0.6188, 0.3773], ["Ga", 0.002, 0.2505, 0.3386], ["In", 0.2499, 0.9958, 0.3413], ["Ga", 0.9991, 0.7482, 0.3382], ["In", 0.2547, 0.5037, 0.3419], ["Ga", 0.5062, 0.258, 0.3371], ["In", 0.7488, 0.9962, 0.3398], ["Ga", 0.503, 0.7563, 0.339], ["In", 0.7422, 0.4922, 0.3379], ["Sb", 0.1164, 0.125, 0.2968], ["Sb", 0.3836, 0.375, 0.2968], ["Sb", 0.1164, 0.625, 0.2968], ["Sb", 0.3836, 0.875, 0.2968], ["Sb", 0.6164, 0.125, 0.2968], ["Sb", 0.8836, 0.375, 0.2968], ["Sb", 0.6164, 0.625, 0.2968], ["Sb", 0.8836, 0.875, 0.2968], ["Ga", 0.0, 0.0, 0.2544], ["In", 0.25, 0.25, 0.2544], ["Ga", 0.0, 0.5, 0.2544], ["In", 0.25, 0.75, 0.2544], ["Ga", 0.5, 0.0, 0.2544], ["In", 0.75, 0.25, 0.2544], ["Ga", 0.5, 0.5, 0.2544], ["In", 0.75, 0.75, 0.2544], ["Sb", 0.1164, 0.375, 0.212], ["Sb", 0.3836, 0.125, 0.212], ["Sb", 0.1164, 0.875, 0.212], ["Sb", 0.3836, 0.625, 0.212], ["Sb", 0.6164, 0.375, 0.212], ["Sb", 0.8836, 0.125, 0.212], ["Sb", 0.6164, 0.875, 0.212], ["Sb", 0.8836, 0.625, 0.212], ["Ga", 0.0, 0.25, 0.1696], ["In", 0.25, 0.0, 0.1696], ["Ga", 0.0, 0.75, 0.1696], ["In", 0.25, 0.5, 0.1696], ["Ga", 0.5, 0.25, 0.1696], ["In", 0.75, 0.0, 0.1696], ["Ga", 0.5, 0.75, 0.1696], ["In", 0.75, 0.5, 0.1696], ["Sb", 0.1164, 0.125, 0.1272], ["Sb", 0.3836, 0.375, 0.1272], ["Sb", 0.1164, 0.625, 0.1272], ["Sb", 0.3836, 0.875, 0.1272], ["Sb", 0.6164, 0.125, 0.1272], ["Sb", 0.8836, 0.375, 0.1272], ["Sb", 0.6164, 0.625, 0.1272], ["Sb", 0.8836, 0.875, 0.1272], ["Ga", 0.9959, 0.003, 0.085], ["In", 0.2461, 0.2545, 0.0832], ["Ga", 0.0095, 0.4934, 0.0836], ["In", 0.2504, 0.7479, 0.081], ["Ga", 0.4912, 0.003, 0.0857], ["In", 0.7588, 0.2441, 0.0856], ["Ga", 0.4915, 0.5069, 0.0866], ["In", 0.7503, 0.7511, 0.0828], ["Sb", 0.1153, 0.3695, 0.0349], ["Sb", 0.3842, 0.1312, 0.0406], ["Sb", 0.1196, 0.8935, 0.0399], ["Sb", 0.3744, 0.603, 0.0368], ["Sb", 0.6231, 0.3865, 0.0515], ["Sb", 0.8623, 0.1018, 0.0416], ["Sb", 0.5996, 0.8736, 0.0452], ["Sb", 0.8839, 0.611, 0.0428], ["Ga", 0.9802, 0.2257, 0.0019], ["In", 0.2247, 0.0457, 0.9944], ["Ga", 0.9532, 0.7919, 0.0163], ["In", 0.2994, 0.4286, 0.9852], ["Ga", 0.526, 0.2574, 0.0085], ["In", 0.6706, 0.0263, 0.9974], ["Ga", 0.5155, 0.7229, 0.0038], ["In", 0.7233, 0.5125, 0.9999], ["O", 0.4599, 0.8345, 0.9036], ["O", 0.1458, 0.5339, 0.4697], ["O", 0.598, 0.6316, 0.865], ["O", 0.3324, 0.4712, 0.6938], ["O", 0.2254, 0.9727, 0.7126], ["Nb", 0.1162, 0.8923, 0.6303], ["O", 0.2418, 0.2969, 0.7957], ["O", 0.6459, 0.9344, 0.7574], ["O", 0.9004, 0.8432, 0.8579], ["O", 0.4543, 0.3394, 0.9738], ["Nb", 0.2395, 0.0958, 0.8919], ["O", 0.1024, 0.9034, 0.7555], ["O", 0.3465, 0.168, 0.7497], ["B", 0.6362, 0.0285, 0.7401], ["B", 0.6742, 0.1101, 0.6807], ["Nb", 0.1902, 0.2242, 0.7575], ["Nb", 0.53, 0.3878, 0.93], ["O", 0.9353, 0.6693, 0.685], ["B", 0.0618, 0.1806, 0.8626], ["Nb", 0.4709, 0.448, 0.7019], ["O", 0.6379, 0.6921, 0.9227], ["O", 0.9207, 0.2681, 0.5279], ["B", 0.8884, 0.5256, 0.8167], ["B", 0.1649, 0.5606, 0.9128], ["O", 0.2292, 0.3989, 0.8565], ["Nb", 0.6494, 0.1399, 0.5574], ["Nb", 0.6963, 0.3637, 0.6002], ["O", 0.9466, 0.6102, 0.8301], ["O", 0.5333, 0.0717, 0.5751], ["B", 0.3317, 0.7759, 0.7501], ["B", 0.1054, 0.8935, 0.8854], ["O", 0.3006, 0.6408, 0.4649], ["B", 0.139, 0.8153, 0.7713], ["O", 0.9802, 0.1381, 0.4608], ["O", 0.789, 0.5517, 0.7247], ["O", 0.647, 0.1925, 0.9874], ["B", 0.6865, 0.6961, 0.9574], ["O", 0.3698, 0.1848, 0.5532], ["B", 0.3557, 0.5806, 0.9213], ["O", 0.2366, 0.7741, 0.7674], ["O", 0.4958, 0.331, 0.6697], ["O", 0.5746, 0.7242, 0.7474], ["O", 0.3919, 0.9542, 0.5683], ["O", 0.0642, 0.6042, 0.6044], ["Nb", 0.3188, 0.2703, 0.5222], ["O", 0.257, 0.6102, 0.9082], ["B", 0.4912, 0.6568, 0.7462], ["B", 0.458, 0.7518, 0.9267], ["O", 0.2554, 0.88, 0.4613], ["O", 0.0133, 0.4958, 0.5389], ["O", 0.2789, 0.8301, 0.5429], ["O", 0.606, 0.7462, 0.8159], ["B", 0.56, 0.2534, 0.6573], ["B", 0.8042, 0.8187, 0.8419], ["O", 0.7653, 0.2095, 0.4711], ["O", 0.1329, 0.7105, 0.5468], ["O", 0.0499, 0.2772, 0.7643], ["B", 0.0584, 0.5952, 0.4674], ["B", 0.9131, 0.9114, 0.886], ["Nb", 0.4749, 0.2145, 0.7632], ["O", 0.8405, 0.5313, 0.7843], ["O", 0.9645, 0.5525, 0.4598], ["Nb", 0.0472, 0.6559, 0.6546], ["O", 0.0122, 0.9317, 0.8986], ["Nb", 0.7374, 0.2571, 0.949], ["O", 0.7311, 0.6749, 0.6589], ["O", 0.1249, 0.8694, 0.5773], ["B", 0.1146, 0.3846, 0.9336], ["O", 0.6572, 0.2847, 0.557], ["O", 0.8044, 0.4466, 0.582], ["O", 0.433, 0.6517, 0.9165], ["O", 0.8926, 0.7927, 0.9605], ["O", 0.1542, 0.4862, 0.9394], ["B", 0.6131, 0.4937, 0.6436], ["O", 0.2874, 0.1943, 0.4792], ["O", 0.9008, 0.5179, 0.898], ["B", 0.3225, 0.9304, 0.7069], ["O", 0.037, 0.9918, 0.6442], ["O", 0.1271, 0.1144, 0.8483], ["O", 0.4975, 0.3404, 0.74], ["B", 0.1594, 0.9846, 0.7412], ["O", 0.2438, 0.1347, 0.9443], ["O", 0.0448, 0.441, 0.7347], ["O", 0.4817, 0.4628, 0.4619], ["O", 0.7032, 0.8011, 0.9688], ["Nb", 0.3705, 0.3247, 0.8457], ["O", 0.0031, 0.929, 0.465], ["Nb", 0.6781, 0.798, 0.7751], ["O", 0.3052, 0.4641, 0.4873], ["O", 0.5456, 0.5341, 0.6677], ["B", 0.8804, 0.6891, 0.9507], ["O", 0.1084, 0.1733, 0.9079], ["B", 0.3498, 0.9869, 0.6449], ["O", 0.072, 0.7646, 0.7948], ["B", 0.1831, 0.8025, 0.5549], ["O", 0.9866, 0.7844, 0.6188], ["O", 0.0732, 0.4351, 0.7976], ["Nb", 0.9568, 0.8053, 0.4826], ["Nb", 0.0705, 0.6894, 0.8374], ["O", 0.1943, 0.9504, 0.8884], ["B", 0.2525, 0.5519, 0.474], ["O", 0.5913, 0.4708, 0.6086], ["O", 0.7989, 0.2639, 0.6202], ["O", 0.9193, 0.5209, 0.6407], ["O", 0.463, 0.2483, 0.8114], ["O", 0.3106, 0.2, 0.864], ["O", 0.5964, 0.2668, 0.9186], ["O", 0.6328, 0.6178, 0.4422], ["B", 0.4415, 0.0276, 0.5884], ["O", 0.7139, 0.4566, 0.6531], ["O", 0.3776, 0.0429, 0.9041], ["O", 0.4497, 0.368, 0.883], ["O", 0.7895, 0.6348, 0.9551], ["O", 0.9437, 0.8147, 0.5328], ["B", 0.4115, 0.436, 0.4861], ["O", 0.7435, 0.7464, 0.8596], ["O", 0.6225, 0.6371, 0.9847], ["O", 0.1731, 0.3088, 0.9495], ["B", 0.8, 0.8498, 0.9767], ["O", 0.2556, 0.9504, 0.6332], ["O", 0.8776, 0.3525, 0.4379], ["B", 0.1459, 0.1954, 0.9453], ["Nb", 0.9988, 0.7307, 0.5719], ["O", 0.8314, 0.7782, 0.4629], ["Nb", 0.9471, 0.4962, 0.5908], ["O", 0.1748, 0.0721, 0.4382], ["Nb", 0.2202, 0.4657, 0.8122], ["B", 0.6853, 0.1378, 0.4751], ["Nb", 0.1856, 0.4639, 0.7154], ["O", 0.9719, 0.6459, 0.9377], ["B", 0.8057, 0.5954, 0.7574], ["O", 0.2743, 0.0062, 0.522], ["O", 0.7659, 0.116, 0.9303], ["O", 0.6663, 0.0979, 0.5094], ["O", 0.3665, 0.8549, 0.7282], ["B", 0.6105, 0.6117, 0.901], ["O", 0.8289, 0.9636, 0.8995], ["O", 0.4353, 0.3601, 0.5119], ["O", 0.0774, 0.5837, 0.8917], ["Nb", 0.432, 0.9471, 0.9383], ["O", 0.0498, 0.3371, 0.4835], ["O", 0.2062, 0.3124, 0.7171], ["B", 0.6478, 0.7099, 0.8475], ["O", 0.3821, 0.9663, 0.679], ["O", 0.008, 0.3635, 0.5879], ["O", 0.1099, 0.795, 0.8696], ["O", 0.1348, 0.7731, 0.6638], ["O", 0.1891, 0.3209, 0.5428], ["O", 0.6722, 0.3936, 0.9622], ["O", 0.6879, 0.0408, 0.7083], ["O", 0.5941, 0.5097, 0.9118], ["O", 0.5426, 0.008, 0.9609], ["O", 0.1326, 0.5571, 0.679], ["O", 0.6304, 0.1122, 0.4452], ["O", 0.3667, 0.445, 0.8112], ["B", 0.7977, 0.0141, 0.93], ["O", 0.1477, 0.0805, 0.7562], ["O", 0.7463, 0.1085, 0.6537], ["Nb", 0.808, 0.5758, 0.6746], ["O", 0.066, 0.7056, 0.47], ["O", 0.9833, 0.2467, 0.8582], ["O", 0.7537, 0.1064, 0.59], ["O", 0.3919, 0.69, 0.7555], ["O", 0.777, 0.8586, 0.8101], ["O", 0.589, 0.1762, 0.6816], ["O", 0.8635, 0.2744, 0.9732], ["O", 0.4185, 0.0425, 0.6235], ["O", 0.5772, 0.1075, 0.7556], ["O", 0.8287, 0.8617, 0.0139], ["O", 0.7856, 0.7002, 0.7631], ["O", 0.5021, 0.5538, 0.7369], ["O", 0.4635, 0.783, 0.9621], ["O", 0.8768, 0.4348, 0.8356], ["O", 0.8931, 0.634, 0.5692], ["B", 0.0474, 0.3854, 0.7663], ["B", 0.3151, 0.9324, 0.5448], ["Nb", 0.2835, 0.0147, 0.4712], ["O", 0.2307, 0.5127, 0.7577], ["O", 0.317, 0.9359, 0.9672], ["Nb", 0.0467, 0.3569, 0.5356], ["Nb", 0.9137, 0.3719, 0.8805], ["O", 0.3765, 0.4867, 0.9374], ["O", 0.0262, 0.3665, 0.9151], ["O", 0.0838, 0.1558, 0.9747], ["O", 0.1863, 0.6076, 0.8288], ["B", 0.9777, 0.5786, 0.9097], ["O", 0.4229, 0.0179, 0.4588], ["B", 0.7656, 0.1626, 0.6232], ["O", 0.8006, 0.3179, 0.9018], ["O", 0.5982, 0.2559, 0.6235], ["O", 0.7924, 0.9624, 0.9623], ["Nb", 0.9239, 0.2582, 0.4769]]}, "definitions": "The barrier for holes is the channel's valence edge less the insulator's, and that for electrons is the insulator's conduction edge less the channel's. By our own rule, the glass's valence edge passes over one filled level for every 20 anions, which in oxides usually puts it 0.2 to 0.7 eV under the highest, and with nitrogen can put it further. Its conduction edge passes over up to as many empty levels that are spread over fewer than ten atoms.", "notes_on_the_results": {"caveats": ["The channel has next to no gap in this calculation, and any that the real one has would lower the barrier for electrons."]}, "run_times": ["r²SCAN and HSE06 on the channel's crystal in our DFT code (8 atoms): 296 s on 16 vCPUs (Intel Xeon).", "melt, quench and vibrations of the glass with PET-MAD, 6 runs (116 atoms): 2,376 to 4,167 s each on 4 vCPUs (AMD EPYC).", "r²SCAN relaxation of the glass in our DFT code, 6 runs (116 atoms): 283 to 1,138 s each on 16 vCPUs (AMD EPYC, Intel Xeon).", "levels of the glass in our DFT code, once with HSE06 and twice with dielectric-dependent PBE0, 6 runs (116 atoms): 295 to 1,042 s each on 16 vCPUs (AMD EPYC, Intel Xeon).", "melt and quench of the insulator on the channel with PET-MAD, 10 runs (280 atoms): 1,260 to 12,471 s each on 16 vCPUs (AMD EPYC).", "r²SCAN relaxation of the stack in our DFT code, 10 runs (280 atoms): 520 to 901 s each on 16 vCPUs (AMD EPYC, Intel Xeon)."]}